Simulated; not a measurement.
{"material": "amorphous Hf₀.₇Si₀.₃O₂ on monolayer MoTe₂", "family": "amorphous insulators on monolayer channels", "design": {"channel": "MoTe2", "host": "Hf", "guest": "Si", "share": 0.3, "nitrogen": 0}, "what": "one periodic stack of amorphous Hf₀.₇Si₀.₃O₂ and monolayer MoTe₂, with two interfaces", "formula": "Hf33Mo12H8O98Si14Te24", "method": "A stack is periodic, with one perfect trigonal prismatic sheet of 12 formula units between the two faces of a film of the insulator. The film was melted and quenched alone by the learned potential PET-MAD, with every mass set to 25 u, and four hydrogens on each face, which extra anions balance (two H₂O in an oxide). Restraints kept it within 21 Å, the anions apart, and each hydrogen on an anion near its face. That potential, with D3's dispersion, laid the sheet on the film and set the stack's height. Then r²SCAN+rVV10 relaxed its atoms for up to about eight steps at Γ, and r²SCAN at one other k-point lined up the sheet and the film's middle by the potentials at their atoms. The insulator's edges are medians over 6 cells of the glass alone, which PET-MAD quenched and r²SCAN relaxed. They are from PBE0 with 1/ε∞ of exact exchange, in one snapshot of PET-MAD's zero-point and 300 K vibrations. The sheet is cut from the 2H crystal, as r²SCAN+rVV10 relaxes that. Its edges are the free sheet's in HSE06, each moved as spin–orbit coupling moves r²SCAN's. The code is our DFT code, but for the crystal, the spin–orbit shifts and the glass's ε∞, which are VASP's.", "check_against_measurements": {"summary": "This method failed its check, against 20 barriers for holes by photoemission on MoS₂ and WS₂ of one or more layers. A change of insulator was 1.31 eV off (root mean square), where 0.5 was allowed and predicting no change gives 1.28. The values were 1.0 eV off, and the worst, one each of TiO₂ and ZnO, 2.5 eV. Three changes of channel on silica were 0.95 eV off, against 0.57. Six conduction edges by internal photoemission were from 0.4 eV too low to 1.4 eV too high. These figures are from before hydrogen was tethered to the anions in the melt. The channel's gap, which the barrier for electrons subtracts, is unchecked, as are the density, the permittivity and the bonds.", "properties": {}}, "caveats": ["The barriers rest on the dipoles of the film's faces, which the potential and the assumed amount of hydrogen set, and the standard errors leave that out. The potential feels no long-range field, and nothing keeps a film unpolarised. So a stack's barriers are for the film's middle, between faces whose own can differ by 2 eV. An insulator that is grown on a sheet may meet it quite differently, and its screening of the sheet's gap isn't included.", "A stack has a gap if r²SCAN gives it over 0.3 eV at its one k-point. The others are averaged in, and the mean is unsound if they are the majority.", "By our own rule, a cell is partly crystallised if its cations' strongest Bragg peak is over half a perfect crystal's. Glassy ones have 0.15 to 0.4 of it, and some lie between.", "The hybrid's gaps of these glasses can miss those of real films by about 2 eV either way. Silica's is 9.9 eV against a measured 8.9 (Afanas'ev and Stesmans, 2000).", "The quick quench leaves defects in some films, such as molecules of water, or silicon with under four anions."], "this_stack": {"electron_barrier_ev": 1.772, "hole_barrier_ev": 3.755, "r2scan_gap_at_one_k_point_ev": 1.523}, "mean_of_all_stacks": {"electron_barrier_ev": 1.743, "hole_barrier_ev": 3.784, "percent_with_a_gap": 100.0}, "partly_crystallised": false, "strongest_bragg_peak_of_the_cations": 0.209, "closest_pair_across_without_hydrogen": {"atoms": "Te–O", "angstrom": 3.02}, "hydrogens_on_no_anion": 0, "oxygens_with_two_or_more_hydrogens": 1, "silicons_with_under_four_anions": 0, "quench_ps": 13.8, "structure_from_learned_potential": {"lattice_angstrom": [[12.271, 0.0, 0.0], [-6.135, 10.627, 0.0], [0.0, 0.0, 24.894]], "sites_fractional": [["Mo", 0.1426, 0.6661, 0.0704], ["Te", 0.8135, 0.3331, 0.9988], ["Te", 0.8105, 0.3316, 0.1436], ["Mo", 0.3117, 0.0009, 0.0693], ["Te", 0.977, 0.6661, 0.9985], ["Te", 0.9783, 0.6661, 0.1435], ["Mo", 0.1446, 0.1657, 0.0718], ["Te", 0.8111, 0.8314, 0.9988], ["Te", 0.8116, 0.8329, 0.1433], ["Mo", 0.3135, 0.4995, 0.0727], ["Te", 0.9783, 0.166, 0.9992], ["Te", 0.9776, 0.1643, 0.144], ["Mo", 0.4782, 0.8321, 0.0701], ["Te", 0.1453, 0.4986, 0.0021], ["Te", 0.1452, 0.5005, 0.1437], ["Mo", 0.4793, 0.3322, 0.0712], ["Te", 0.1432, 0.9992, 0.9984], ["Te", 0.1461, 0.9993, 0.1429], ["Mo", 0.6447, 0.666, 0.0713], ["Te", 0.3121, 0.332, 1.0], ["Te", 0.3127, 0.3318, 0.1441], ["Mo", 0.8117, 0.9988, 0.0708], ["Te", 0.4775, 0.6642, 0.9988], ["Te", 0.4792, 0.6678, 0.144], ["Mo", 0.6457, 0.1657, 0.0705], ["Te", 0.3107, 0.832, 0.9976], ["Te", 0.3089, 0.833, 0.14], ["Mo", 0.8124, 0.4995, 0.0712], ["Te", 0.4806, 0.167, 0.998], ["Te", 0.4782, 0.1643, 0.1426], ["Mo", 0.9781, 0.8324, 0.0712], ["Te", 0.6459, 0.4995, 0.9989], ["Te", 0.6453, 0.4991, 0.1432], ["Mo", 0.9773, 0.331, 0.0724], ["Te", 0.6451, 0.9984, 0.9981], ["Te", 0.6452, 0.9989, 0.1424], ["O", 0.8205, 0.3479, 0.4922], ["Si", 0.8351, 0.294, 0.4343], ["O", 0.9393, 0.7577, 0.7836], ["O", 0.0708, 0.8457, 0.6966], ["Si", 0.4105, 0.1733, 0.4659], ["Hf", 0.5589, 0.9676, 0.3059], ["O", 0.1197, 0.1841, 0.4099], ["O", 0.068, 0.8427, 0.5721], ["O", 0.7753, 0.1402, 0.441], ["Hf", 0.8807, 0.0659, 0.4869], ["Hf", 0.7045, 0.7001, 0.6795], ["O", 0.3058, 0.3728, 0.6398], ["Hf", 0.429, 0.1232, 0.824], ["O", 0.3127, 0.0008, 0.6542], ["O", 0.5925, 0.5452, 0.7308], ["Hf", 0.7846, 0.925, 0.34], ["O", 0.3153, 0.0968, 0.8847], ["Hf", 0.2621, 0.9065, 0.4226], ["O", 0.5793, 0.1125, 0.6297], ["O", 0.7534, 0.3687, 0.5903], ["Hf", 0.1845, 0.8289, 0.6265], ["Si", 0.3457, 0.5706, 0.3418], ["O", 0.5247, 0.7769, 0.49], ["O", 0.4315, 0.9274, 0.4631], ["Hf", 0.5957, 0.2616, 0.3542], ["O", 0.958, 0.0369, 0.7454], ["O", 0.4195, 0.1923, 0.3045], ["O", 0.518, 0.6254, 0.6561], ["Si", 0.2454, 0.5953, 0.6064], ["O", 0.6948, 0.842, 0.6374], ["Si", 0.8872, 0.2673, 0.8022], ["Hf", 0.2161, 0.4177, 0.7993], ["O", 0.8329, 0.6542, 0.6679], ["O", 0.6998, 0.7312, 0.3473], ["O", 0.5753, 0.5657, 0.4551], ["O", 0.6967, 0.7865, 0.7439], ["O", 0.9643, 0.9831, 0.64], ["Si", 0.8246, 0.6335, 0.8156], ["O", 0.1264, 0.4614, 0.6182], ["Si", 0.7996, 0.4404, 0.5328], ["Hf", 0.0049, 0.7024, 0.4893], ["O", 0.5527, 0.7905, 0.8409], ["O", 0.5151, 0.0295, 0.8375], ["O", 0.9242, 0.1193, 0.3312], ["O", 0.4208, 0.3243, 0.7214], ["O", 0.999, 0.5691, 0.444], ["O", 0.23, 0.579, 0.8141], ["O", 0.6488, 0.6628, 0.5467], ["O", 0.2173, 0.0431, 0.3723], ["O", 0.1571, 0.1009, 0.7017], ["Hf", 0.0294, 0.9807, 0.5674], ["Hf", 0.3929, 0.557, 0.4865], ["Hf", 0.5648, 0.5699, 0.3706], ["Hf", 0.3526, 0.7864, 0.525], ["O", 0.5766, 0.9559, 0.7189], ["O", 0.0107, 0.3427, 0.7632], ["O", 0.5419, 0.3946, 0.3581], ["O", 0.1931, 0.707, 0.3796], ["O", 0.444, 0.8934, 0.2431], ["Si", 0.9823, 0.5349, 0.8405], ["O", 0.9303, 0.4852, 0.6739], ["Hf", 0.0413, 0.9809, 0.4066], ["Si", 0.7989, 0.3729, 0.6504], ["O", 0.4203, 0.5978, 0.4007], ["O", 0.0177, 0.2263, 0.5112], ["O", 0.6929, 0.9406, 0.2779], ["O", 0.184, 0.167, 0.57], ["O", 0.5467, 0.3075, 0.8221], ["Hf", 0.4992, 0.8865, 0.7948], ["Si", 0.2795, 0.7685, 0.3269], ["O", 0.0849, 0.5794, 0.8899], ["Hf", 0.1344, 0.5407, 0.4233], ["O", 0.2023, 0.6915, 0.5813], ["O", 0.4821, 0.1599, 0.4123], ["Hf", 0.1833, 0.2483, 0.4897], ["O", 0.3373, 0.9221, 0.5687], ["O", 0.4446, 0.712, 0.7448], ["O", 0.2274, 0.418, 0.4586], ["Hf", 0.6574, 0.8301, 0.5576], ["O", 0.9254, 0.5706, 0.5455], ["O", 0.2857, 0.0387, 0.4755], ["O", 0.4978, 0.1562, 0.7386], ["O", 0.1388, 0.6924, 0.6858], ["O", 0.3927, 0.2265, 0.618], ["O", 0.354, 0.2629, 0.4436], ["Hf", 0.2457, 0.6629, 0.7439], ["O", 0.7562, 0.2044, 0.771], ["Hf", 0.0688, 0.2686, 0.3558], ["Hf", 0.9632, 0.6528, 0.7152], ["O", 0.3231, 0.8289, 0.7772], ["Hf", 0.0263, 0.3679, 0.681], ["O", 0.375, 0.9121, 0.3487], ["Hf", 0.5741, 0.6689, 0.7978], ["O", 0.1892, 0.4032, 0.8864], ["O", 0.4313, 0.5259, 0.3114], ["O", 0.1425, 0.23, 0.8023], ["O", 0.8347, 0.6979, 0.4776], ["Hf", 0.602, 0.3863, 0.7518], ["O", 0.861, 0.9655, 0.4198], ["O", 0.2223, 0.4653, 0.7195], ["O", 0.8539, 0.929, 0.5433], ["O", 0.3423, 0.6007, 0.56], ["O", 0.7869, 0.5281, 0.7674], ["O", 0.7032, 0.9964, 0.5188], ["O", 0.0664, 0.8394, 0.4252], ["O", 0.1985, 0.7882, 0.4859], ["Hf", 0.5188, 0.7965, 0.6677], ["O", 0.827, 0.2566, 0.6636], ["O", 0.906, 0.1532, 0.8288], ["O", 0.5021, 0.8362, 0.5902], ["O", 0.6233, 0.9222, 0.3762], ["O", 0.3652, 0.7019, 0.3161], ["O", 0.349, 0.3756, 0.5359], ["O", 0.7576, 0.3258, 0.3904], ["O", 0.2835, 0.6405, 0.4697], ["O", 0.7068, 0.6447, 0.8356], ["O", 0.1898, 0.7562, 0.2767], ["O", 0.1929, 0.4805, 0.3519], ["O", 0.4014, 0.4923, 0.7902], ["Hf", 0.5982, 0.9525, 0.4514], ["O", 0.3261, 0.6713, 0.6599], ["Si", 0.3155, 0.2929, 0.5918], ["O", 0.0289, 0.2147, 0.6672], ["O", 0.2139, 0.2741, 0.3173], ["Hf", 0.6451, 0.1428, 0.7046], ["O", 0.9493, 0.9063, 0.3326], ["Hf", 0.3361, 0.1405, 0.7021], ["Hf", 0.0753, 0.9424, 0.7636], ["Si", 0.0224, 0.0887, 0.685], ["O", 0.0534, 0.0379, 0.4874], ["Hf", 0.3996, 0.478, 0.7021], ["Hf", 0.4448, 0.101, 0.5868], ["O", 0.0399, 0.5955, 0.7811], ["O", 0.905, 0.3799, 0.8429], ["Hf", 0.317, 0.2281, 0.3596], ["O", 0.0211, 0.9981, 0.8332], ["O", 0.264, 0.0408, 0.7749], ["O", 0.6809, 0.3389, 0.6902], ["O", 0.9819, 0.3471, 0.4108], ["Si", 0.0044, 0.1094, 0.8076], ["O", 0.4947, 0.2036, 0.5189], ["O", 0.6154, 0.1448, 0.306], ["O", 0.8894, 0.588, 0.8606], ["Si", 0.6933, 0.6022, 0.4984], ["O", 0.6897, 0.47, 0.5129], ["H", 0.9311, 0.8215, 0.3261], ["H", 0.4485, 0.8234, 0.2282], ["H", 0.2382, 0.7972, 0.2449], ["H", 0.3832, 0.1057, 0.2934], ["H", 0.2301, 0.0792, 0.8796], ["H", 0.2075, 0.3586, 0.9139], ["H", 0.1667, 0.6464, 0.8791], ["H", 0.1725, 0.4655, 0.9029]]}, "structure_after_r2scan": {"lattice_angstrom": [[12.271, 0.0, 0.0], [-6.135, 10.627, 0.0], [0.0, 0.0, 24.894]], "sites_fractional": [["Mo", 0.1436, 0.6934, 0.0695], ["Te", 0.8149, 0.3601, 0.9983], ["Te", 0.8129, 0.3596, 0.1435], ["Mo", 0.3154, 0.0289, 0.0691], ["Te", 0.9787, 0.693, 0.9969], ["Te", 0.98, 0.6929, 0.1434], ["Mo", 0.1472, 0.1952, 0.0716], ["Te", 0.8125, 0.8583, 0.9979], ["Te", 0.8142, 0.8599, 0.1437], ["Mo", 0.3176, 0.5259, 0.0724], ["Te", 0.9808, 0.193, 0.999], ["Te", 0.9794, 0.1916, 0.1442], ["Mo", 0.4782, 0.8578, 0.0702], ["Te", 0.1491, 0.5246, 0.002], ["Te", 0.147, 0.5274, 0.1428], ["Mo", 0.4802, 0.3579, 0.0714], ["Te", 0.1449, 0.0271, 0.9993], ["Te", 0.1474, 0.0261, 0.1422], ["Mo", 0.647, 0.6947, 0.0713], ["Te", 0.3155, 0.3598, 0.9992], ["Te", 0.3149, 0.3585, 0.1448], ["Mo", 0.815, 0.0255, 0.0707], ["Te", 0.4798, 0.6915, 0.9984], ["Te", 0.4813, 0.6946, 0.144], ["Mo", 0.6474, 0.1941, 0.0706], ["Te", 0.3125, 0.8597, 0.9969], ["Te", 0.309, 0.8599, 0.1398], ["Mo", 0.8158, 0.5272, 0.0706], ["Te", 0.4834, 0.1953, 0.9976], ["Te", 0.4804, 0.1913, 0.1434], ["Mo", 0.978, 0.8573, 0.0706], ["Te", 0.6471, 0.5266, 0.9992], ["Te", 0.648, 0.5266, 0.1428], ["Mo", 0.9783, 0.3567, 0.0718], ["Te", 0.6468, 0.0257, 0.9986], ["Te", 0.6469, 0.0259, 0.1419], ["O", 0.8246, 0.3423, 0.4931], ["Si", 0.8373, 0.2889, 0.4347], ["O", 0.9411, 0.7517, 0.7836], ["O", 0.0718, 0.8401, 0.6971], ["Si", 0.4148, 0.1716, 0.4668], ["Hf", 0.5606, 0.9574, 0.3059], ["O", 0.1182, 0.179, 0.4114], ["O", 0.069, 0.8374, 0.5712], ["O", 0.7765, 0.1348, 0.4412], ["Hf", 0.8819, 0.0607, 0.4866], ["Hf", 0.7041, 0.6922, 0.6796], ["O", 0.3033, 0.3695, 0.6406], ["Hf", 0.4296, 0.1169, 0.8235], ["O", 0.3061, 0.9999, 0.6517], ["O", 0.591, 0.5409, 0.7312], ["Hf", 0.787, 0.917, 0.3402], ["O", 0.3196, 0.0842, 0.8846], ["Hf", 0.2665, 0.9057, 0.4237], ["O", 0.5754, 0.1081, 0.63], ["O", 0.755, 0.3645, 0.5905], ["Hf", 0.1848, 0.824, 0.6259], ["Si", 0.3484, 0.5665, 0.3421], ["O", 0.526, 0.7692, 0.4902], ["O", 0.4355, 0.9239, 0.4644], ["Hf", 0.5977, 0.2551, 0.3544], ["O", 0.9543, 0.0313, 0.7449], ["O", 0.4247, 0.1877, 0.3045], ["O", 0.5185, 0.6179, 0.6549], ["Si", 0.2452, 0.5882, 0.6065], ["O", 0.6957, 0.8347, 0.6373], ["Si", 0.8847, 0.2611, 0.8024], ["Hf", 0.2153, 0.4105, 0.8024], ["O", 0.8332, 0.6468, 0.6679], ["O", 0.7031, 0.7239, 0.3479], ["O", 0.5779, 0.5614, 0.4554], ["O", 0.6947, 0.7804, 0.743], ["O", 0.9669, 0.9763, 0.6404], ["Si", 0.8249, 0.6289, 0.8157], ["O", 0.1256, 0.4554, 0.6194], ["Si", 0.8028, 0.4357, 0.5329], ["Hf", 0.0088, 0.6991, 0.4898], ["O", 0.5532, 0.7847, 0.84], ["O", 0.5173, 0.0235, 0.8337], ["O", 0.9283, 0.1115, 0.3331], ["O", 0.4209, 0.3216, 0.72], ["O", 0.0026, 0.5648, 0.4453], ["O", 0.2375, 0.5768, 0.8158], ["O", 0.6549, 0.6586, 0.5468], ["O", 0.2226, 0.0405, 0.3747], ["O", 0.1562, 0.0971, 0.703], ["Hf", 0.0306, 0.9755, 0.5672], ["Hf", 0.3945, 0.5516, 0.4867], ["Hf", 0.5667, 0.5638, 0.3706], ["Hf", 0.3542, 0.7807, 0.5253], ["O", 0.5758, 0.9487, 0.7177], ["O", 0.0079, 0.3352, 0.7635], ["O", 0.5374, 0.3852, 0.36], ["O", 0.1946, 0.7016, 0.3804], ["O", 0.4421, 0.8859, 0.2451], ["Si", 0.9808, 0.5295, 0.8399], ["O", 0.9297, 0.478, 0.6747], ["Hf", 0.044, 0.9771, 0.4064], ["Si", 0.7981, 0.3668, 0.6508], ["O", 0.4218, 0.5907, 0.4012], ["O", 0.0176, 0.2208, 0.5116], ["O", 0.6968, 0.9343, 0.2786], ["O", 0.1837, 0.1628, 0.5711], ["O", 0.5443, 0.3019, 0.8213], ["Hf", 0.4991, 0.8786, 0.7937], ["Si", 0.2816, 0.7646, 0.3279], ["O", 0.0915, 0.583, 0.885], ["Hf", 0.1365, 0.5361, 0.4233], ["O", 0.204, 0.6861, 0.5816], ["O", 0.4836, 0.155, 0.4129], ["Hf", 0.1834, 0.2439, 0.4902], ["O", 0.3398, 0.9157, 0.5702], ["O", 0.4446, 0.6996, 0.7439], ["O", 0.2287, 0.4129, 0.4584], ["Hf", 0.6597, 0.824, 0.5576], ["O", 0.9282, 0.5666, 0.5458], ["O", 0.2917, 0.0361, 0.4783], ["O", 0.4971, 0.1527, 0.7378], ["O", 0.1397, 0.6867, 0.685], ["O", 0.394, 0.2253, 0.618], ["O", 0.3548, 0.2579, 0.4446], ["Hf", 0.2435, 0.6535, 0.7436], ["O", 0.7538, 0.1963, 0.7708], ["Hf", 0.0711, 0.2633, 0.3559], ["Hf", 0.9639, 0.6472, 0.7152], ["O", 0.3238, 0.8212, 0.7741], ["Hf", 0.0243, 0.3608, 0.6819], ["O", 0.3767, 0.9074, 0.3507], ["Hf", 0.5733, 0.662, 0.7981], ["O", 0.1377, 0.375, 0.8845], ["O", 0.4355, 0.5238, 0.3115], ["O", 0.1393, 0.2222, 0.8022], ["O", 0.8381, 0.6933, 0.4769], ["Hf", 0.6008, 0.3814, 0.7517], ["O", 0.8622, 0.9583, 0.4204], ["O", 0.2188, 0.4576, 0.7222], ["O", 0.8556, 0.9239, 0.5436], ["O", 0.3422, 0.5939, 0.5601], ["O", 0.7858, 0.5237, 0.7671], ["O", 0.7038, 0.9887, 0.5184], ["O", 0.0708, 0.8378, 0.4267], ["O", 0.2024, 0.7853, 0.4866], ["Hf", 0.5202, 0.7892, 0.6674], ["O", 0.8239, 0.249, 0.6639], ["O", 0.904, 0.1472, 0.8293], ["O", 0.5029, 0.829, 0.5903], ["O", 0.6245, 0.9118, 0.3766], ["O", 0.3692, 0.6996, 0.3182], ["O", 0.3496, 0.3713, 0.5366], ["O", 0.7593, 0.322, 0.3916], ["O", 0.2854, 0.6356, 0.4698], ["O", 0.7081, 0.6415, 0.8353], ["O", 0.1896, 0.751, 0.2787], ["O", 0.1959, 0.4767, 0.352], ["O", 0.3996, 0.4831, 0.7918], ["Hf", 0.5993, 0.9446, 0.4511], ["O", 0.3265, 0.6621, 0.6604], ["Si", 0.3148, 0.2897, 0.5928], ["O", 0.0261, 0.2076, 0.6666], ["O", 0.2186, 0.2699, 0.3193], ["Hf", 0.643, 0.1361, 0.7047], ["O", 0.954, 0.9012, 0.333], ["Hf", 0.3359, 0.1376, 0.7024], ["Hf", 0.0763, 0.9375, 0.7642], ["Si", 0.0213, 0.0829, 0.6852], ["O", 0.0557, 0.0336, 0.4878], ["Hf", 0.3982, 0.4754, 0.7028], ["Hf", 0.4426, 0.0966, 0.5865], ["O", 0.0398, 0.5859, 0.7795], ["O", 0.9003, 0.374, 0.8419], ["Hf", 0.3243, 0.2255, 0.3599], ["O", 0.0164, 0.9893, 0.8322], ["O", 0.2653, 0.0361, 0.7743], ["O", 0.6805, 0.3343, 0.6905], ["O", 0.9834, 0.3415, 0.411], ["Si", 0.0007, 0.1016, 0.8074], ["O", 0.5, 0.2037, 0.5196], ["O", 0.6176, 0.1345, 0.3098], ["O", 0.8885, 0.582, 0.8601], ["Si", 0.697, 0.5973, 0.498], ["O", 0.6934, 0.4652, 0.512], ["H", 0.9442, 0.8215, 0.3222], ["H", 0.444, 0.8186, 0.2256], ["H", 0.234, 0.7922, 0.246], ["H", 0.3902, 0.1056, 0.2883], ["H", 0.2345, 0.0647, 0.8909], ["H", 0.0812, 0.2961, 0.9025], ["H", 0.1714, 0.6072, 0.8659], ["H", 0.1284, 0.4409, 0.9027]]}, "definitions": "The barrier for holes is the channel's valence edge less the insulator's, and that for electrons is the insulator's conduction edge less the channel's. By our own rule, the glass's valence edge passes over one filled level for every 20 anions, which in oxides usually puts it 0.2 to 0.7 eV under the highest, and with nitrogen can put it further. Its conduction edge passes over up to as many empty levels that are spread over fewer than ten atoms.", "run_times": ["r²SCAN and HSE06 on the channel in our DFT code, 2 runs (3 to 12 atoms): 17 to 235 s each on 16 vCPUs (AMD EPYC, Intel Xeon).", "melt, quench and vibrations of the glass with PET-MAD, 6 runs (102 atoms): 1,969 to 2,621 s each on 4 vCPUs (AMD EPYC).", "r²SCAN relaxation of the glass in our DFT code, 6 runs (102 atoms): 174 to 953 s each on 16 vCPUs (AMD EPYC, Intel Xeon).", "levels of the glass in our DFT code, once with HSE06 and twice with dielectric-dependent PBE0, 6 runs (102 atoms): 341 to 704 s each on 16 vCPUs (AMD EPYC, Intel Xeon).", "melt and quench of the film with PET-MAD, 16 runs (153 atoms): 991 to 2,753 s each on 4 vCPUs (AMD EPYC, Intel Xeon).", "relaxation of the sheet on the film with PET-MAD and D3, 16 runs (189 atoms): 344 to 737 s each on 4 vCPUs (AMD EPYC, Intel Xeon).", "r²SCAN+rVV10 relaxation of the stack in our DFT code, 16 runs (189 atoms): 135 to 258 s each on 16 vCPUs (AMD EPYC, Intel Xeon)."]}